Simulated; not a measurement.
{"formula": "C20H14Br4N6O6", "space_group": "P-1", "property": "effective masses", "method": {"name": "r²SCAN+rVV10 without spin–orbit coupling or phonons, as the bare bands' conductivity masses, averaged over each edge's carriers at 300 K", "program": "The DFT code and BoltzTraP2 26.3.1"}, "notes": ["A carrier's mass is the harmonic mean over directions.", "The distance to the next band is the least at one k-point, among the states within 0.1 eV of the edge.", "A density-of-states mass gives the effective density of states at 300 K, and can lie under the conductivity mass where a band isn't parabolic.", "Values are capped at 50 mₑ. A heavier mass is only rough, and the interpolation's noise can make it far too light.", "Coordinates of k are in the reciprocal axes of the conventional cell."], "caution": "The crystal's structure or ground state is in some doubt; see the notes after the results.", "values": {"electron_mass_mₑ": 35, "electron_masses_by_direction_mₑ": {"along [1−11]": 19, "at 15° from [111]": 40, "at 28° from [11−1]": "over 50"}, "electron_density_of_states_mass_mₑ": 11, "effective_density_of_conduction_states_at_300_K_per_cm3": 9.5e+20, "conduction_bottom_at": "zone-boundary point k = (0, 0.5, 0)", "distance_to_the_next_conduction_band_eV": 0.32, "hole_mass_mₑ": 15, "hole_masses_by_direction_mₑ": {"at 2° from [10−1]": 7.4, "at 7° from [101]": 17, "normal to the ac plane": "over 50"}, "hole_density_of_states_mass_mₑ": 9.5, "effective_density_of_valence_states_at_300_K_per_cm3": 7.3e+20, "valence_top_at": "zone-boundary point k = (−0.5, 0.5, 0.5)", "distance_to_the_next_valence_band_eV": 0.24}, "structure": {"cell": {"a": 8.411, "b": 8.569, "c": 9.634, "alpha": 93.13, "beta": 112.79, "gamma": 114.37}, "sites": [["C", "2i", 0.0419, 0.1296, 0.419], ["C", "2i", 0.0813, 0.2647, 0.3262], ["C", "2i", 0.0843, 0.8886, 0.5159], ["C", "2i", 0.1262, 0.0177, 0.4351], ["C", "2i", 0.1311, 0.3425, 0.9349], ["C", "2i", 0.1884, 0.4509, 0.8432], ["C", "2i", 0.2056, 0.225, 0.9739], ["C", "2i", 0.3162, 0.4353, 0.7921], ["C", "2i", 0.3348, 0.2202, 0.9191], ["C", "2i", 0.4231, 0.1025, 0.9616], ["H", "2i", 0.0314, 0.3493, 0.9769], ["H", "2i", 0.1359, 0.5463, 0.8125], ["H", "2i", 0.1652, 0.1383, 0.0454], ["H", "2i", 0.2743, 0.5001, 0.3403], ["H", "2i", 0.3401, 0.7474, 0.2949], ["H", "2i", 0.3642, 0.5168, 0.7194], ["H", "2i", 0.4306, 0.6579, 0.2247], ["O", "2i", 0.0329, 0.7669, 0.8095], ["O", "2i", 0.2454, 0.4106, 0.4075], ["O", "2i", 0.3202, 0.6328, 0.2515], ["N", "2i", 0.3882, 0.3228, 0.8282], ["N", "2i", 0.4292, 0.0464, 0.09], ["N", "2i", 0.4933, 0.0587, 0.8709], ["Br", "2i", 0.1886, 0.73, 0.5336], ["Br", "2i", 0.2921, 0.0453, 0.3411]], "relaxed_in": "r²SCAN+rVV10", "starting_structure": "a measured one from the Crystallography Open Database"}, "ground_state": {"method": "r²SCAN+rVV10", "program": "dft", "energy_above_hull_meV_per_atom": 332, "magnetic_order": "none"}, "notes_on_the_results": {"notes": ["Electrons, whose edge lies at the zone-boundary point k = (0, 0.5, 0): 19.3 mₑ along [1−11], 40.1 at 15° from [111] and 120 at 28° from [11−1], with a harmonic mean of 35.4. Their density-of-states mass, with all bands and valleys, is 11.3 mₑ. At the edge's own wavevector, the next band lies 0.38 eV higher. Among the states within 0.1 eV of the edge, that vertical distance falls to about 0.32 eV.", "Holes, whose edge lies at the zone-boundary point k = (−0.5, 0.5, 0.5): 7.43 mₑ at 2° from [10−1], 16.6 at 7° from [101] and 520 normal to the ac plane, with a harmonic mean of 15.3. Their density-of-states mass, with all bands and valleys, is 9.46 mₑ. At the edge's own wavevector, the next band lies 0.39 eV lower. Among the states within 0.1 eV of the edge, that vertical distance falls to about 0.24 eV.", "The remaining notes are on the crystal's structure and ground state.", "Its volume ends 6% smaller than in the measured structure from which it began. The calculation leaves out thermal and zero-point expansion.", "In our tests on crystals of molecules, so narrow a gap in r²SCAN+rVV10 was typically 25 to 40% narrower than HSE06's, which may itself be too narrow."], "on_the_method": {"known_error": "We have no test on crystals of molecules or on bands as narrow as its electrons' and holes', whose masses depend strongly on the functional, and whose real carriers often hop as small polarons."}}, "run_times": {"this_property": ["r²SCAN+rVV10 single point with band energies, 4 runs (50 atoms, 3×3×3 k-mesh): from 23 s (bands at 51 k-points) to 85 s (bands at 320 k-points) on 16 vCPUs (Intel Xeon), summing to 3.6 min.", "BoltzTraP2, band interpolation and Boltzmann transport (50 atoms, 4 bands, 225 irreducible k-points): 2 s on 4 vCPUs (AMD EPYC).", "Together these used 58 vCPU-minutes."]}}